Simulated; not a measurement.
{"formula": "C11H12ClFN2O2", "space_group": "P-1", "property": "band gap under pressure", "method": {"name": "r²SCAN+rVV10, from cells of slightly less and more volume with the shape and atoms relaxed, at 0 K", "program": "dft", "known_error": "In our tests of r²SCAN on nine mostly stiff crystals without moments, the gap's dE/d ln V was on average 1.0 eV from the measured one and its dE/dP 7 meV per GPa, though a soft crystal's error per GPa can be many times that."}, "notes": ["Its molecules, chains or layers are only weakly bound to one another, so the modulus, and any slope per GPa, is rough.", "The remaining notes are on the crystal's structure and ground state.", "In a crystal of molecules, the gap in r²SCAN+rVV10 was typically 35 to 45% narrower than by G₀W₀ in our tests."], "caution": "Some of these results are doubtful; see the notes after them.", "structure": {"cell": {"a": 7.153, "b": 7.394, "c": 11.336, "alpha": 72.03, "beta": 84.59, "gamma": 71.76}, "sites": [["C", "2i", 0.0116, 0.1155, 0.1424], ["C", "2i", 0.0201, 0.2396, 0.3254], ["C", "2i", 0.0422, 0.7215, 0.7973], ["C", "2i", 0.0408, 0.6077, 0.617], ["C", "2i", 0.1557, 0.5299, 0.8563], ["C", "2i", 0.1557, 0.4182, 0.6794], ["C", "2i", 0.2129, 0.3769, 0.8011], ["C", "2i", 0.3557, 0.5075, 0.206], ["C", "2i", 0.3978, 0.5203, 0.3304], ["C", "2i", 0.4438, 0.8062, 0.6633], ["C", "2i", 0.4609, 0.2912, 0.2099], ["H", "2i", -0.0013, 0.642, 0.5214], ["H", "2i", 0.044, 0.8314, 0.9522], ["H", "2i", 0.0487, 1.005, 0.8045], ["H", "2i", 0.1715, 0.0503, 0.1389], ["H", "2i", 0.1829, 0.9447, 0.3471], ["H", "2i", 0.189, 0.0314, 0.4717], ["H", "2i", 0.2046, 0.3001, 0.6357], ["H", "2i", 0.1965, 0.5496, 0.1942], ["H", "2i", 0.3616, 0.2111, 0.2], ["H", "2i", 0.409, 0.6162, 0.1335], ["H", "2i", 0.4257, 0.7248, 0.8607], ["H", "2i", 0.4412, 0.6866, 0.5141], ["O", "2i", 0.3408, 0.9768, 0.6209], ["O", "2i", 0.3466, 0.6675, 0.3671], ["N", "2i", 0.1378, 0.0569, 0.3859], ["N", "2i", 0.4932, 0.6645, 0.6004], ["Cl", "2i", 0.3588, 0.1436, 0.883], ["F", "2i", 0.2177, 0.4891, 0.9732]], "relaxed_in": "r²SCAN+rVV10", "starting_structure": "a measured one from the Crystallography Open Database"}, "values": {"gap_slope_with_pressure_meV_per_GPa": -44.3, "gap_slope_with_log_volume_eV": 0.54, "least_direct_gap_slope_with_log_volume_eV": 0.4, "hydrostatic_bulk_modulus_GPa": 12.2}, "ground_state": {"method": "r²SCAN+rVV10", "program": "dft", "energy_above_hull_meV_per_atom": 235, "band_gap_eV": 3.02, "magnetic_order": "none"}, "notes_on_the_results": {"notes": ["With 2% less and more volume (steps of 0.02 in ln V), and the shape and atoms relaxed, the pressure changes by +0.27 and −0.22 GPa, which is a bulk modulus of 12.2 GPa. Each 1% of volume changes a by 0.40%, b by 0.39% and c by 0.24%, and the angles too.", "The r²SCAN+rVV10 gap changes by −11 meV when squeezed and by +11 meV when stretched, so dE/d ln V is 0.54 eV and dE/dP is −44.3 meV per GPa.", "The least direct gap changes by −8 meV when squeezed and by +9 meV when stretched, so its dE/d ln V is 0.40 eV and its dE/dP is −32.8 meV per GPa.", "A slope of under 1 eV in the volume is within the method's error, so even its sign is unsure.", "The remaining notes are on the crystal's structure and ground state.", "Its volume ends 6% smaller than in the measured structure from which it began. The calculation leaves out thermal and zero-point expansion."]}, "run_times": {"this_property": ["r²SCAN+rVV10 relaxation in a fixed cell, 11 runs (58 atoms, 90 k-points): from 66 s (1 step) to 2.7 min (9 steps) on 16 vCPUs (Intel Xeon), summing to 21 min.", "r²SCAN+rVV10 single point with band energies, 3 runs (58 atoms, 18 k-points): from 16 s (bands at 54 k-points) to 18 s (bands at 38 k-points) on 16 vCPUs (Intel Xeon), summing to 50 s.", "Together these used 5.7 vCPU-hours."]}}